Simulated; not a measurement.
{"formula": "Co2SiP", "space_group": "P2_1/c", "property": "electric field gradients and quadrupole couplings", "method": {"name": "r²SCAN", "program": "dft", "known_error": "In our tests on 74 crystals, 83 quadrupole couplings of various elements lay typically 10% from the measured ones, and within 25% four times in five, though small ones can be far off."}, "notes": ["The gradients are for atoms at rest. Vzz is the tensor's principal value of largest size. A coupling is the size of eQVzz/h, for the isotope's tabulated quadrupole moment Q (Stone, IAEA, INDC(NDS)-0833, 2021). A site's number counts its element's sites in the structure's order."], "caution": "Some of these results are doubtful; see the notes after them.", "values": {"sites": {"Co1": {"Vzz_1e21_V_per_m2": 1.16, "asymmetry": 0.31, "Vzz_axis": "along c", "isotope": "59Co", "quadrupole_coupling_size_MHz": 11.8, "highest_NQR_line_MHz": 2.5}, "Co2": {"Vzz_1e21_V_per_m2": -1.5, "asymmetry": 0.7, "Vzz_axis": "towards a neighbouring Si", "isotope": "59Co", "quadrupole_coupling_size_MHz": 15.2, "highest_NQR_line_MHz": 3.1}, "Si": {"Vzz_1e21_V_per_m2": 2.91, "asymmetry": 0.95}, "P": {"Vzz_1e21_V_per_m2": -4.44, "asymmetry": 0.17}}}, "structure": {"cell": {"a": 6.472, "b": 5.597, "c": 4.991, "beta": 90.12}, "sites": [["Co", "4e", 0.1087, 0.2014, 0.4968], ["Co", "4e", 0.3575, 0.6982, 0.002], ["Si", "4e", 0.3798, 0.0892, 0.1871], ["P", "4e", 0.1301, 0.5678, 0.3151]], "relaxed_in": "r²SCAN", "starting_structure": "a guess, made by putting other elements into another crystal's structure, and relaxing or resizing it with learned potentials"}, "ground_state": {"method": "r²SCAN", "program": "dft", "energy_above_hull_meV_per_atom": 0, "magnetic_order": "none"}, "notes_on_the_results": {"notes": ["By Löwdin's projections, Co1's d orbitals hold 8.02 electrons, and dxy + dx²−y² − (dxz + dyz)/2 − dz² is +0.10, with z along the axis of Vzz; Co2's d orbitals hold 8.04 electrons, and dxy + dx²−y² − (dxz + dyz)/2 − dz² is −0.03, with z along the axis of Vzz. These counts move charge from anions to cations, so they compare only between sites with like neighbours, and to about 0.03 electron. A positive imbalance makes Vzz more positive, but uneven p orbitals, which aren't counted, often outweigh it.", "At Si and P, a coarser mesh of k-points may change the gradient by up to a quarter, or by 0.04 × 10²¹ V/m² where it is small.", "Where the asymmetry is near 1, Vzz's sign and axis say little.", "The remaining notes are on the crystal's structure and ground state.", "An estimate puts this formula's other structure higher. It rests on a stored DFT result in the DFT code's r²SCAN."]}, "run_times": {"this_property": ["r²SCAN single point with electric field gradients, 2 runs (16 atoms): 17 s (480 k-points) and 32 s (1,008 k-points) on 16 vCPUs (AMD EPYC).", "r²SCAN single point (16 atoms, 480 k-points): 25 s on 16 vCPUs (AMD EPYC).", "Together these used 20 vCPU-minutes."]}}